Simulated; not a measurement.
{"formula": "C8H12N6NiO2S2", "space_group": "P2_1/c", "property": "effective masses", "method": {"name": "r²SCAN+rVV10 without spin–orbit coupling or phonons, as the bare bands' conductivity masses, averaged over each edge's carriers at 300 K", "program": "The DFT code and BoltzTraP2 26.3.1"}, "notes": ["The layers lie in the bc plane.", "A carrier's mass is the harmonic mean over directions.", "The distance to the next band is the least at one k-point, among the states within 0.1 eV of the edge.", "The moments are held in their order, which a real crystal may have lost at 300 K. Another order, even of nearly the same energy, can halve or double a heavy mass.", "Values are capped at 50 mₑ. A heavier mass is only rough, and the interpolation's noise can make it far too light.", "Coordinates of k are in the reciprocal axes of the conventional cell.", "The remaining notes are on the crystal's structure and ground state.", "Without a U, the gap in r²SCAN+rVV10 of a compound with moments on an open d shell can be several times too narrow.", "r²SCAN+rVV10 can choose the wrong magnetic order, or give one to a crystal that really has none."], "caution": "Some of these results are doubtful; see the notes after them.", "values": {"electron_mass_mₑ": "over 50", "electron_masses_by_direction_mₑ": {"at 3° from a": "over 50", "along b": "over 50", "at 3° from the normal to the ab plane": "over 50"}, "electron_mass_within_layers_mₑ": "over 50", "electron_density_of_states_mass_mₑ": 20, "effective_density_of_conduction_states_at_300_K_per_cm3": 2.2e+21, "conduction_bottom_at": "zone-boundary point k = (0, 0.5, 0)", "distance_to_the_next_conduction_band_of_its_spin_eV": 0.13, "hole_mass_mₑ": 3.5, "hole_masses_by_direction_mₑ": {"at 2° from [10−1]": 2.0, "along b": 4.2, "at 23° from the normal to the bc plane": 8.0}, "hole_mass_within_layers_mₑ": 3.0, "hole_density_of_states_mass_mₑ": 4.6, "effective_density_of_valence_states_at_300_K_per_cm3": 2.5e+20, "valence_top_at": "zone-boundary point k = (0.5, 0, 0)", "distance_to_the_next_valence_band_of_its_spin_eV": 0.02}, "structure": {"cell": {"a": 7.964, "b": 9.779, "c": 11.494, "beta": 128.73}, "sites": [["Ni", "2a", 0, 0, 0], ["C", "4e", 0.0851, 0.2026, 0.4499], ["C", "4e", 0.136, 0.0644, 0.3176], ["C", "4e", 0.2979, 0.1036, 0.7875], ["C", "4e", 0.372, 0.7347, 0.0018], ["O", "4e", 0.3081, 0.5185, 0.5633], ["N", "4e", 0.0197, 0.2028, 0.9724], ["N", "4e", 0.125, 0.0318, 0.2154], ["N", "4e", 0.1626, 0.092, 0.4383], ["H", "4e", 0.1979, 0.195, 0.7373], ["H", "4e", 0.201, 0.7127, 0.9363], ["H", "4e", 0.239, 0.0261, 0.7018], ["H", "4e", 0.3043, 0.065, 0.8794], ["H", "4e", 0.4085, 0.7193, 0.4335], ["H", "4e", 0.4644, 0.6413, 0.0557], ["S", "4e", 0.4373, 0.6478, 0.6449]], "relaxed_in": "r²SCAN+rVV10", "starting_structure": "a calculated one from the Materials Cloud three-dimensional crystals database, as copied in the data set Massive Atomic Diversity"}, "ground_state": {"method": "r²SCAN+rVV10", "program": "dft", "energy_above_hull_meV_per_atom": 319, "magnetic_order": "antiferromagnetic"}, "notes_on_the_results": {"notes": ["Electrons, whose edge lies at the zone-boundary point k = (0, 0.5, 0): 420 mₑ at 3° from a, 820 along b and 1000 at 3° from the normal to the ab plane, with a harmonic mean of 650. Within the layers the mass runs from 620 mₑ along c to 820 along b, with a harmonic mean of 700. Their density-of-states mass, with all bands and valleys, is 19.6 mₑ. At the edge's own wavevector, the next band of its spin lies 0.13 eV higher. Among the states within 0.1 eV of the edge, that vertical distance is no smaller.", "HSE06 puts the conduction bottom at zone-boundary point k = (0.5, 0.5, 0), so the electrons' masses may differ from these.", "The remaining notes are on the crystal's structure and ground state.", "The spins lie 7.5 Å or more apart and hardly couple, so they would be paramagnetic at all but the lowest temperatures."], "on_the_method": {"known_error": "We have no test on magnets or on bands as narrow as its electrons' and holes', whose masses depend strongly on the functional, and whose real carriers often hop as small polarons."}}, "run_times": {"this_property": ["r²SCAN+rVV10 single point with band energies, 5 runs (62 atoms, 60 k-points, spin-polarised): from 56 s (bands at 46 k-points) to 3.8 min (bands at 320 k-points) on 16 vCPUs (AMD EPYC), summing to 12 min.", "BoltzTraP2, band interpolation and Boltzmann transport (62 atoms, 14 bands, 576 irreducible k-points): 6 s on 4 vCPUs (Intel Xeon).", "Together these used 3.2 vCPU-hours."]}}